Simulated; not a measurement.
{"what": "The passage of one Ga atom through monolayer 1H-NbS₂ with one S vacancy in the upper face.", "series": ["Metals through monolayer 1H-NbS₂ with one S vacancy in the upper face (the metal changes)", "Ga through openings in monolayer 1H-NbS₂ (the opening changes)", "Ga through sheets with one chalcogen vacancy in the upper face (the sheet changes)"], "method": "Plane-wave PAW DFT in our DFT code, with a smooth cutoff about 360 eV, Gaussian smearing of 0.1 eV, a dipole correction and a search for lower electronic states at each minimum and top. Structures, and every value that names no other method, are from rev-vdW-DF2 on a shifted 2×2 k-mesh, at its own lattice constant. The values of r²SCAN+rVV10, RPBE are single points at those structures, and not their own minima or saddles. RPBE has no dispersion. In our tests r²SCAN+rVV10 made cells of this sheet magnetic with no guest, which is probably false and makes that method's values noisy. Each value under energies includes the change that rev-vdW-DF2 gave on a shifted 4×4 k-mesh. The periodic cell is neutral, with one guest, and the sheet free-standing, with no substrate, metal film or field. Energies are static, with no zero-point or thermal terms, and with collinear spin and no spin–orbit coupling.", "search": "The learned potential PET-MAD-S 1.6 proposed the structures: it dropped the atom on up to ten spots of each face (or of one, where they're alike) and put it at 16 random places in the sheet, all within 2.5 Å of the defect's middle, and relaxed 14 ways through, of which 1 had its minima relaxed in DFT. The minima and tops given here were then relaxed in rev-vdW-DF2, with every atom free and the cell fixed, the tops by a climbing elastic band. The atom was also dropped into the widest channel in rev-vdW-DF2 itself. The path is the lowest over all those hops, which may be joined through copies by symmetry. Hops that looked far lower than the highest weren't climbed. No path was tried on which the atom stays behind in place of one of the sheet's, so a lower route may exist. The landings and the path were chosen on the coarser k-mesh. In choosing the deepest minimum, one more within 0.15 eV of the lowest was also compared on the finer one.", "lab_check": "The barriers are unchecked, as we found no measured one for a metal's passage through a known opening. Against related measurements, mostly on supported sheets or bulk crystals, r²SCAN+rVV10 missed two of our marks. Taking a top under the free atom's energy plus 0.3 eV as passable, it gave 4 of 5 reported outcomes (3 of them inferred with DFT's help), but not the only one that was blocked, Au at bilayer silica. For K on graphene it gave a binding 46% (0.46 eV) stronger, and a height just over 7% lower, than those on graphite, against marks of 25% and 7%. It met our marks on 6 bond lengths in graphene's holes (1.2% off on average; 4 are EXAFS fits of N-doped carbon powders) and on adatoms' sites and magnetism (5 of 6 right, but not Co's site).", "known_errors": "The search can miss a lower path or minimum. A second one, with other random starts and twice the effort, moved 5 of 58 random cases' barriers by over 0.1 eV: one down by 0.4 eV (53%), and four up by 8 to 14%. Another learned potential led DFT to a barrier over 0.1 eV lower in 2 of 27 (by 4 to 5%), and to such a deeper minimum in 1 of 28 (by 7% of its binding). Cells about twice as large moved 10 barriers by 0.05 eV on average (1.5% of their mean, but 45% of the smallest), and their binding energies by up to 7%, though the cases that depend most on the k-mesh weren't among them. In 4 cases VASP, on the same structures, differed by up to 0.02 eV in the barrier (at most 8%) and up to 0.13 eV in the binding energy (29% of that one).", "definitions": "A minimum counts if the guest has pulled none of the sheet's atoms from its place and lies within 3.3 Å of the defect's axis, or else only where no other was found. A landing is the lowest such one that an atom dropped from that side relaxed into, which can lie within the sheet, or at which the proposed paths stopped at over 2.1 Å from the middle on that side, if the way from there has the same top. A barrier is the path's top over that landing, so it leaves out the energy to get away again afterwards. The binding energy is the free atom's and the empty sheet's, less that of the deepest minimum that counts, which needn't lie on the path. A height is over the sheet's middle plane, as that lies about the atom. The solid metal is α-Ga.", "empty_sheet": {"cell": "Nb16S31", "unstrained_lattice_constant_A": 3.332, "faces_are_alike": false, "widest_straight_channel_radius_to_the_nuclei_A": 1.91, "cell_moment_muB": {"rev-vdW-DF2": 0.0, "r²SCAN+rVV10": 0.02, "RPBE": 0.0}, "work_function_of_the_upper_face_eV": 6.08, "about": "This is the lowest form that was found from starts near the plain cut. One whose atoms have hopped to other sites could be lower.", "largest_move_as_the_opening_relaxed_A": 0.56}, "free_atom_moment_muB": {"rev-vdW-DF2": 1.0, "r²SCAN+rVV10": 1.0, "RPBE": 1.0}, "energies": {"barrier_from_above_eV": {"rev-vdW-DF2": 3.12, "r²SCAN+rVV10": 2.96, "RPBE": 3.11}, "barrier_from_below_eV": {"rev-vdW-DF2": 3.38, "r²SCAN+rVV10": 3.28, "RPBE": 3.4}, "binding_energy_eV": {"rev-vdW-DF2": 3.03, "r²SCAN+rVV10": 3.08, "RPBE": 2.53}, "top_over_the_free_atom_eV": {"rev-vdW-DF2": 0.35, "r²SCAN+rVV10": 0.2, "RPBE": 0.87}, "deepest_minimum_over_the_solid_metal_eV": {"rev-vdW-DF2": -0.36}, "top_over_the_solid_metal_eV": {"rev-vdW-DF2": 3.02}, "deepest_minimum_over_an_adatom_on_the_perfect_sheet_eV": {"rev-vdW-DF2": 0.4, "r²SCAN+rVV10": 0.14, "RPBE": 0.32}, "top_over_an_adatom_on_the_perfect_sheet_eV": {"rev-vdW-DF2": 3.78, "r²SCAN+rVV10": 3.43, "RPBE": 3.72}}, "agreement": {"barrier_from_above": "The 3 functionals span 0.16 eV (5% of rev-vdW-DF2's value), and agree on the sign.", "binding_energy": "The 3 functionals span 0.55 eV (18% of rev-vdW-DF2's value), and agree on the sign.", "top_over_the_free_atom": "The 3 functionals span 0.67 eV (191% of rev-vdW-DF2's value), and agree on the sign."}, "rates": {"about": "log₁₀ of the passages a second of an atom at the upper landing, by Arrhenius's law with an assumed, and not calculated, attempt frequency of 10¹³ per second. It leaves out getting away on the far side, and the atom's leaving by easier ways.", "at_100_C": {"rev-vdW-DF2": -29.1, "r²SCAN+rVV10": -27.0, "RPBE": -29.0, "spread_in_decades": 2.2}, "at_400_C": {"rev-vdW-DF2": -10.4, "r²SCAN+rVV10": -9.2, "RPBE": -10.3, "spread_in_decades": 1.2}}, "landing_from_above": {"height_A": 2.99, "nearest_neighbours_A": {"S": [2.66, 2.66]}, "guest_hirshfeld_moment_muB": 0.0, "guest_bader_charge_e": 0.59, "largest_move_of_a_sheet_atom_A": 0.08, "cell_moment_muB": {"rev-vdW-DF2": 0.0, "r²SCAN+rVV10": 0.52, "RPBE": 0.0}, "work_function_of_the_upper_face_eV": 5.61}, "landing_from_below": {"height_A": -3.37, "nearest_neighbours_A": {"S": [2.65, 2.65, 2.78], "Nb": [3.36]}, "guest_hirshfeld_moment_muB": 0.0, "guest_bader_charge_e": 0.65, "largest_move_of_a_sheet_atom_A": 0.13, "cell_moment_muB": {"rev-vdW-DF2": 0.0, "r²SCAN+rVV10": 0.83, "RPBE": 0.0}, "work_function_of_the_upper_face_eV": 6.05}, "top_of_the_path": {"height_A": -0.62, "nearest_neighbours_A": {"S": [2.17], "Nb": [2.45, 2.87, 2.91]}, "guest_hirshfeld_moment_muB": 0.0, "guest_bader_charge_e": 0.32, "sheet_bonds_opened": ["Nb–S from 2.38 to 4.54 Å"], "largest_move_of_a_sheet_atom_A": 1.32, "cell_moment_muB": {"rev-vdW-DF2": 0.0, "r²SCAN+rVV10": 1.69, "RPBE": 0.0}, "work_function_of_the_upper_face_eV": 5.9, "energy_of_bending_the_sheet_alone_eV": 4.06}, "lower_minimum_away_from_the_opening": {"under_the_deepest_that_counts_eV": 0.13, "height_A": 3.45, "from_the_axis_A": 3.93, "nearest_neighbours_A": {"S": [2.63, 2.71, 2.71], "Nb": [3.46]}}, "path": {"about": "From above to below, in rev-vdW-DF2, without the finer mesh. Energies count from the landing from above, and the images' include the smearing's entropy.", "steps": [{"minimum_eV": 0.0, "height_A": 2.99, "nearest_neighbours_A": {"S": [2.66, 2.66]}}, {"hop": "climbed", "top_eV": 3.14, "images_height_A": [2.99, 3.08, 2.95, 2.69, 1.67, 0.86, -0.62, -1.17, -1.79], "images_eV": [0.01, -0.05, 0.05, 0.09, 0.64, 2.66, 3.13, 2.48, 2.27], "images_cell_moment_muB": [0, 0, 0, 0, 0, 0, 0, 0, 0], "its_dips_relaxed": [{"minimum_eV": -0.17, "height_A": 3.21, "nearest_neighbours_A": {"S": [2.65, 2.65, 2.75]}}]}, {"minimum_eV": 2.28, "height_A": -1.79, "nearest_neighbours_A": {"S": [2.14, 2.35, 2.35], "Nb": [2.59]}}, {"hop": "climbed", "top_eV": 2.3, "images_height_A": [-1.79, -2.21, -2.77, -3.07, -3.3, -3.37], "images_eV": [2.27, 2.29, 2.01, 0.9, -0.04, -0.25], "images_cell_moment_muB": [0, 0, 0, 0, 0, 0]}, {"minimum_eV": -0.26, "height_A": -3.37, "nearest_neighbours_A": {"S": [2.65, 2.65, 2.78], "Nb": [3.36]}}], "crosses_this_far_from_the_axis_A": 0.9}, "structures": {"about": "Cartesian positions in Å, from rev-vdW-DF2, of the guest and of 24 of the sheet's atoms about its way.", "cell": [[13.329, 0.0, 0.0], [-6.664, 11.543, 0.0], [0.0, 0.0, 17.0]], "empty": ["Nb -1.89 1.09 -0.05", "S 0.00 0.00 -1.00", "Nb -3.37 3.80 0.00", "S -1.65 2.89 1.57", "S -1.70 2.93 -1.62", "Nb 1.61 -4.82 0.00", "Nb 0.01 -2.19 -0.06", "S 1.67 -2.87 1.56", "S 1.69 -2.93 -1.63", "Nb 1.90 1.09 -0.06", "S 3.32 -0.01 1.56", "S 3.38 0.00 -1.63", "Nb 0.00 3.83 -0.02", "S 1.65 2.88 1.57", "S 1.69 2.93 -1.63", "Nb 3.33 -1.92 -0.03", "Nb 4.98 1.02 0.00", "Nb 3.37 3.80 0.00", "Nb -4.98 1.02 0.00", "S -3.33 -0.01 1.57", "S -3.38 0.00 -1.62", "Nb -3.31 -1.92 -0.02", "S -1.67 -2.87 1.57", "S -1.69 -2.93 -1.63"], "landing_from_above": ["Ga 0.00 1.35 3.01", "Nb -1.87 1.08 -0.12", "S 0.00 -0.02 -1.08", "Nb -3.38 3.82 0.01", "S -1.64 2.87 1.57", "S -1.70 2.95 -1.63", "Nb 1.61 -4.83 0.01", "Nb 0.00 -2.18 -0.07", "S 1.67 -2.86 1.56", "S 1.69 -2.94 -1.63", "Nb 1.87 1.08 -0.12", "S 3.27 -0.01 1.56", "S 3.40 0.01 -1.63", "Nb 0.00 3.84 -0.04", "S 1.64 2.87 1.57", "S 1.70 2.95 -1.63", "Nb 3.31 -1.91 -0.03", "Nb 4.98 1.01 0.03", "Nb 3.38 3.82 0.01", "Nb -4.98 1.01 0.03", "S -3.27 -0.01 1.56", "S -3.40 0.01 -1.63", "Nb -3.31 -1.91 -0.03", "S -1.67 -2.86 1.56", "S -1.69 -2.94 -1.63"], "landing_from_below": ["Ga 1.48 0.85 -3.27", "Nb -1.88 1.07 -0.05", "S 0.01 0.01 -1.07", "Nb -3.35 3.80 -0.01", "S -1.65 2.88 1.57", "S -1.68 2.92 -1.62", "Nb 1.62 -4.80 -0.01", "Nb -0.01 -2.17 -0.05", "S 1.67 -2.87 1.57", "S 1.69 -2.92 -1.62", "Nb 1.87 1.08 0.06", "S 3.35 -0.02 1.60", "S 3.35 0.01 -1.60", "Nb -0.01 3.83 -0.02", "S 1.65 2.91 1.60", "S 1.69 2.90 -1.60", "Nb 3.31 -1.92 -0.02", "Nb 4.98 1.01 0.01", "Nb 3.36 3.81 0.01", "Nb -4.98 1.02 0.00", "S -3.33 -0.01 1.57", "S -3.37 0.00 -1.63", "Nb -3.32 -1.92 -0.03", "S -1.67 -2.87 1.57", "S -1.68 -2.92 -1.63"], "top_of_the_path": ["Ga 0.51 0.75 -0.59", "Nb -2.29 1.18 -1.02", "S -0.59 -0.28 -2.15", "Nb -3.32 3.88 -0.09", "S -1.67 2.60 1.20", "S -1.57 3.23 -1.88", "Nb 1.64 -4.78 -0.03", "Nb -0.07 -2.09 -0.36", "S 1.50 -2.78 1.49", "S 1.78 -2.85 -1.63", "Nb 2.30 1.24 1.00", "S 3.68 -0.25 2.10", "S 3.26 0.11 -1.10", "Nb -0.01 3.91 0.05", "S 1.58 3.22 1.98", "S 1.76 2.79 -1.25", "Nb 3.38 -1.97 0.19", "Nb 5.09 1.01 0.27", "Nb 3.44 3.83 0.26", "Nb -5.06 0.98 -0.06", "S -3.10 0.02 1.07", "S -3.84 -0.24 -2.01", "Nb -3.42 -2.01 -0.23", "S -1.64 -2.74 1.38", "S -1.77 -3.10 -1.77"]}, "run_times": ["relaxation with rev-vdW-DF2 in our DFT code (3 atoms): 11 s on 8 vCPUs (AMD EPYC).", "starting structures, relaxed by the learned potential PET-MAD-S 1.6 (47 atoms): 49 s on 4 vCPUs (AMD EPYC).", "rev-vdW-DF2 relaxations in our DFT code, with searches for lower electronic states, 26 runs (47 to 48 atoms): 53 to 452 s each on 16 vCPUs (AMD EPYC, Intel Xeon).", "a search for resting places and paths, by the learned potential PET-MAD-S 1.6 (48 atoms): 599 s on 8 vCPUs (Intel Xeon).", "rev-vdW-DF2 climbing elastic band in our DFT code, with a search for lower electronic states at its top, 2 runs (48 atoms): 244 to 322 s each on 16 vCPUs (AMD EPYC, Intel Xeon).", "single points in our DFT code, with searches for lower electronic states, by rev-vdW-DF2, r²SCAN+rVV10, RPBE, 6 runs (1 to 48 atoms): 165 to 1,702 s each on 16 vCPUs (AMD EPYC, AMD EPYC 9755, Intel Xeon).", "single points in our DFT code, with searches for lower electronic states, by rev-vdW-DF2 (47 atoms): 79 s on 16 vCPUs (AMD EPYC).", "rev-vdW-DF2 relaxation of the solid metal in our DFT code (4 atoms): 24 s on 8 vCPUs (Intel Xeon)."]}